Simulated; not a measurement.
{"formula": "CuInZrSe3", "space_group": "Cmcm", "property": "point defect", "of": {"defect": "Mg on Cu's site"}, "method": {"name": "DD-RSH-CAM supercell at one k-point, with the atoms held where r²SCAN left them after a search in PBEsol, and corrected for its size", "program": "VASP 6.6.1, with our DFT code for the band gap and the permittivities, and pydefect 0.10.1 for the correction", "known_error": "Seventeen donors' levels were 0.19 eV from measured ones on average, but the six deeper than 0.1 eV were 0.4 off and the worst 1.7."}, "notes": ["Only the nearest neighbours are listed, so longer bonds may be left out.", "A shallow level's depth isn't the hybrid's own, since the model takes its mass and permittivity from the study in r²SCAN.", "The remaining notes are on the crystal's structure and ground state.", "r²SCAN puts Cu's and Ag's filled d levels too high, so such a compound's gap is typically 0.6 to 1.1 eV too narrow, and can close."], "caution": "Some of these results are doubtful; see the notes after them.", "structure": {"cell": {"a": 3.845, "b": 14.425, "c": 10.137}, "sites": [["Cu", "4c", 0, 0.4647, 0.25], ["In", "4c", 0, 0.749, 0.25], ["Zr", "4a", 0, 0, 0], ["Se", "4c", 0, 0.0691, 0.25], ["Se", "8f", 0, 0.3716, 0.0532]], "relaxed_in": "r²SCAN", "starting_structure": "a calculated one from the Alexandria database"}, "values": {"host_band_gap_eV": 0.7, "stable_charges": [1, 0], "transition_levels": [{"charges": "+1/0", "above_valence_band_eV": 0.7, "below_conduction_band_eV": 0.0, "kind": "shallow donor"}]}, "ground_state": {"method": "r²SCAN", "program": "our DFT code", "energy_above_hull_meV_per_atom": 51, "magnetic_order": "none"}, "notes_on_the_results": {"notes": ["Those differ slightly, which adds to the error of any difference between the runs, and can by itself fail a check.", "Charges from +1 to −1 were calculated, in a supercell of 60 atoms whose images lie 10.1 Å apart. There, at one mean-value k-point, away from Γ, VASP relaxed ten defect structures with PBEsol, and then, with r²SCAN, the best at each charge that the defect held. A relaxation stops, often at its first step in the second functional, once it is predicted to gain under 4 meV more in the first or 8 meV in the second, and that gain is counted. One that runs out of steps may have up to 50 meV left. The size correction (after Kumagai and Oba) uses a static permittivity of 40 to 75 by axis, from our DFT code's perturbation theory with r²SCAN. That functional gives this crystal a direct gap of only 0.44 eV, so the permittivity is a rough one, from a coarse k-mesh that avoids the points of high symmetry.", "VASP then ran DD-RSH-CAM on two of the defect's structures and on the perfect cell, with the atoms held. Those are the states that were stable in r²SCAN or might become so, and the hybrid hasn't tested any other charge. The valence-band top is the perfect cell's highest level, moved by r²SCAN's step from its k-point to the true top, and the gap of 0.7 eV is DD-RSH-CAM's by our DFT code. DD-RSH-CAM's share of exact exchange falls from 100% at short range to 7% at long range, which is the inverse of the crystal's electronic permittivity, and is half way between at 0.4 Å. Where a band edge is made of d levels whose shell isn't full, DD-RSH-CAM's gap can be far too wide: by 1 to 3 eV in the monoxides from MnO to NiO (Liu et al., 2020, J. Phys.: Condens. Matter 32, 015502). In our tests it is 0.7 eV too wide in TiO₂, whose shell is empty, and in LiCoO₂, whose cobalt has no moment, it is 6.5 eV where HSE06 gives 4.2. In our tests DD-RSH-CAM gives Cu₂O its measured gap, but makes those of CuCl, CuBr and CuI 0.5 to 0.8 eV too wide.", "As the Fermi level rises through the gap, the defect's charge goes from +1 to 0. (+1/0) is shallow: no deeper state of its electron was found, and a hydrogen-like model with a calculated band mass of 0.51 free-electron masses binds it by under 0.01 eV. No negative state was found to be stable in the gap.", "Counting from the valence-band top, the study from r²SCAN's energies, in HSE06's gap of 0.8 eV, has (+1/0) shallow, under 0.01 eV from the conduction-band bottom by a hydrogen-like model.", "At a charge of +1, it has 4 Se at 2.45 to 2.50 Å, where Cu had 4 Se at 2.40 to 2.44 Å.", "In DD-RSH-CAM some of the charge is in a band at a charge of 0, so that state is left out.", "At a charge of −1 the extra electrons spread widely from each of the search's usual starting structures that settled in PBEsol, whose conduction band lies too low. So four distorted starting structures were relaxed again at a k-point where that band lies 0.36 eV higher. None gave a settled structure with those electrons localised in the gap. A DX centre isn't ruled out.", "These further numbers aren't settled. A state at a charge of 0 isn't counted, since some of the charge is in a band. If it is counted, then by DD-RSH-CAM's own states, at +1 and 0, (+1/0) lies 0.04 eV below the conduction-band bottom. The energy of so spread an electron depends on the cell. At its one k-point, the perfect crystal's lowest empty level lies 0.11 eV above the conduction-band bottom, and the electron gains up to 0.12 eV by exchange with itself."]}, "run_times": {"this_property": ["Our DFT code, r²SCAN DFPT permittivity and Born charges with their ground state (12 atoms, 144 k-points, further k-points of its own for the field's response): 75 s on 16 vCPUs (AMD EPYC).", "Our DFT code, RPA@r²SCAN dielectric matrix at one q-point with its ground state (12 atoms, 3 k-points, 1,173 empty bands, 150 eV screening cutoff): 25 s on 16 vCPUs (AMD EPYC).", "Our DFT code, DD-RSH-CAM single point, 2 runs (12 atoms, 81 k-points): 1.9 to 3.2 min each on 16 vCPUs.", "Our DFT code, DD-RSH-CAM's screened stand-in single point with band energies (12 atoms, 81 k-points, bands at 4 k-points): 3.6 min on 16 vCPUs (AMD EPYC).", "Our DFT code, r²SCAN single point, 2 runs (12 atoms): 12 s (48 k-points) and 21 s (144 k-points) on 4 vCPUs (AMD EPYC).", "Our DFT code, HSE06 single point with band energies (12 atoms, 81 k-points, bands at 4 k-points): 4.2 min on 16 vCPUs (AMD EPYC).", "Our DFT code, HSE06 single point (12 atoms, 81 k-points): 1.8 min on 16 vCPUs (AMD EPYC).", "Our DFT code, r²SCAN single point with band energies (12 atoms, 80 k-points, bands at 4 k-points): 17 s on 4 vCPUs (AMD EPYC).", "Our DFT code, r²SCAN DFPT permittivity and Born charges with their ground state (12 atoms, 48 k-points): 4.4 min on 16 vCPUs (AMD EPYC).", "Our DFT code, r²SCAN DFPT Γ-point phonons with their ground state (12 atoms, 48 k-points): 22 min on 16 vCPUs (AMD EPYC).", "pydefect, finite-size charge corrections, 10 runs: 2 to 3 s each on 4 vCPUs, summing to 25 s.", "Its runs, timed or not, include those on the perfect crystal, and the semilocal search for the defect's structures."]}}